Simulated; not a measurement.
{"subject": "Diffusion of As along the coincidence interface of Mo(110) with Ti-terminated TiN(111)", "series": ["Solutes and the host's own atoms diffusing along the coincidence interface of Mo(110) with Ti-terminated TiN(111), in which the moving element changes", "Diffusion of As along interfaces of Mo (bcc), in which the liner or cap changes"], "method": "Plane-wave PAW r²SCAN, at a cutoff of 510 eV, with no spin–orbit coupling, zero-point energy, tunnelling or entropy. The periodic cell has 175 sites and one defect, 7.7 Å from its images. Its size is fixed, as are the atoms at its second interface, 13.5 Å away through the Mo and 9.6 Å on the other side. The perfect crystal's cell has 128 sites, and meshes that are about as dense. A learned potential proposed the defect's forms and the hops between them, some of several atoms at once, from 4.5 Å into the Mo, where heights are negative, to 1.0 Å beyond the interface. The guest wasn't tried on the sites of the TiN or inside that, where it may lie lower. An optimiser of ours then relaxed on r²SCAN's forces the forms that might be lowest, and the forms and saddles of the lowest routes, aiming at 0.03 eV/Å, on 4 k-points and with a Gaussian smearing of 0.25 eV. Those runs had no spin. Hops in which atoms pass from site to site in a ring round the cell were left out. Each relaxed hop was traced from end to end, in steps that move no atom by more than about 1 Å, so a short one may have no points but its ends and its top. No frequencies were calculated. Each energy is a single point on 24 k-points, with a search for lower electronic states, extrapolated from a smearing of 0.15 eV. There the program solves a few k-points and interpolates to the rest, and the search's trials take a coarser mesh. The other methods are such single points on r²SCAN's deciding structures, on 24 k-points, scaled to their own volume of Mo: PBEsol (480 eV, lengths × 0.9932) and RPBE (480 eV, lengths × 1.008). Lengths, charges and moments are r²SCAN's. A route is a chain of hops that carries As on without end, at least partly along the named direction, and its migration barrier is its highest point over that defect's lowest form. A guest and its vacancy or extra atom travel together, within about half the cell's width, so routes on which they part are left out. Each activation energy counts from the lowest state in its own cell, so where the interface binds the mover it can have a higher one than the crystal and still carry more. An activation energy adds the cost of forming that defect from the lowest state of As in the same cell, with the host's atoms taken from or given to the perfect crystal.", "known_errors": "In random cases without a gap, a second search, twice as hard and on another potential, changed the easiest direction's value by 0.03 eV on average (2% of the mean value), and by over 0.1 eV in 4 of 32, and the other direction's by 0.02 eV on average (1% of the mean value), and by over 0.1 eV in 3 of 32. In tests, mostly of metals' grain boundaries, a new search in a cell of about twice the area changed the easiest direction's value by 0.15 eV on average (8% of the mean value), and by over 0.1 eV in 7 of 12, and the other direction's by 0.13 eV on average (6% of the mean value), and by over 0.1 eV in 3 of 11. One ordered boundary or interface at 0 K isn't a real one, which is more disordered and has many routes.", "lab_check": "This sort missed its lab check, of activation energies along wires' interfaces. Differences between liners or caps were off by 0.39 eV, or 128% of their measured size. Real liners and caps are often amorphous, and ours are crystals.", "clean_interface": {"method": "r²SCAN", "surface_cells_of_wire_and_partner": [14, 13], "angle_between_their_shortest_lattice_vectors_deg": 0.8, "wire_strain_percent": 0, "partner_principal_strains_percent": [0.2, -2.7], "wire_thickness_A": 13.5, "partner_thickness_A": 9.7, "wire_atoms_in_a_full_layer": 14, "wire_atoms_added_at_the_interface": 0, "wires_outer_layers": [{"atoms": 14, "spacing_from_the_partners_first_layer_A": 2.35}], "pairs_across_the_interface": {"Mo-N": {"shortest_A": 3.59}, "Mo-Ti": {"shortest_A": 2.71, "within_3.77_A": {"pairs_per_nm2": 51.9, "mean_A": 3.07}}}, "work_of_separation_J_m2": 5.09, "work_of_parting_one_layer_within_the_wire_J_m2": 6.05, "found_by": "learned potentials' searches over translations and the number of the wire's atoms, with the lowest forms relaxed in r²SCAN. The orientation and termination were chosen, and the interface was kept sharp."}, "in_the_perfect_crystal": [{"defect": "As on a site", "searched": {"PET-MAD": {"starts": 5, "forms": 1}, "r²SCAN": {"forms": 1}}, "forms": [{"form": "A", "As": {"neighbours_A": {"Mo": [2.74, 2.75, 2.75, 2.75, 2.75, 2.75, 2.75, 2.75, 3.14, 3.14, 3.14, 3.14, 3.14, 3.15]}, "next_atom_beyond_those_A": 4.46, "Voronoi_volume_A3": 15.9, "from_the_nearest_Mo_site_A": 0.0, "Bader_charge_e": -0.84}, "over_the_lowest_form_eV": {"r²SCAN": 0.0}}], "lowest_form_over_the_lowest_state_of_As_here_eV": {"r²SCAN": 0.0, "PBEsol": 0.0, "RPBE": 0.0}}, {"defect": "As in place of Mo, with one Mo vacancy", "searched": {"PET-MAD": {"starts": 25, "forms": 5, "paths": 11}, "r²SCAN": {"forms": 2, "paths": 2}}, "forms": [{"form": "A", "As": {"neighbours_A": {"Mo": [2.68, 2.68, 2.68, 2.83, 2.83, 2.83, 2.95, 2.98, 2.98, 2.98, 3.29, 3.29, 3.29]}, "next_atom_beyond_those_A": 4.25, "Voronoi_volume_A3": 17.8, "from_the_nearest_Mo_site_A": 0.25, "Bader_charge_e": -0.81}, "emptiest_Mo_site_before_it_was_emptied": {"neighbours_A": {"Mo": [2.73, 2.73, 2.73, 2.73, 2.73, 2.73, 2.73, 2.73, 3.15, 3.15, 3.15, 3.15, 3.15, 3.15]}, "next_atom_beyond_those_A": 4.46, "Voronoi_volume_A3": 15.6}, "nearest_atom_to_that_site_now_A": 2.48, "As_to_that_A": 2.48, "over_the_lowest_form_eV": {"r²SCAN": 0.0}}, {"form": "B", "As": {"neighbours_A": {"Mo": [2.71, 2.71, 2.71, 2.71, 2.78, 2.78, 2.78, 2.78, 3.13, 3.13, 3.13, 3.13, 3.22]}, "next_atom_beyond_those_A": 4.39, "Voronoi_volume_A3": 16.2, "from_the_nearest_Mo_site_A": 0.07, "Bader_charge_e": -0.89}, "emptiest_Mo_site_before_it_was_emptied": {"neighbours_A": {"Mo": [2.73, 2.73, 2.73, 2.73, 2.73, 2.73, 2.73, 2.73, 3.15, 3.15, 3.15, 3.15, 3.15, 3.15]}, "next_atom_beyond_those_A": 4.46, "Voronoi_volume_A3": 15.6}, "nearest_atom_to_that_site_now_A": 2.7, "As_to_that_A": 3.08, "over_the_lowest_form_eV": {"r²SCAN": 0.33}}], "lowest_form_over_the_lowest_state_of_As_here_eV": {"r²SCAN": 2.51, "PBEsol": 2.51, "RPBE": 2.27}, "main_hops": [{"hop": 1, "between_forms": ["A", "A"], "atoms_that_move_A": [["As", 2.24]], "As_at_the_top": {"neighbours_A": {"Mo": [2.62, 2.63, 2.63, 2.63, 2.63, 2.63]}, "next_atom_beyond_those_A": 3.42, "Voronoi_volume_A3": 19.2, "Bader_charge_e": -0.67}, "top_over_its_two_ends_eV": {"r²SCAN": [0.37, 0.37]}, "top_over_the_lowest_form_eV": {"r²SCAN": 0.37}}, {"hop": 2, "between_forms": ["A", "B"], "atoms_that_move_A": [["Mo", 2.71]], "Mo_at_the_top": {"neighbours_A": {"As": [2.65], "Mo": [2.66, 2.66, 2.67, 2.69, 2.69]}, "next_atom_beyond_those_A": 3.28, "Voronoi_volume_A3": 19.3, "Bader_charge_e": 0.2}, "top_over_its_two_ends_eV": {"r²SCAN": [1.57, 1.25]}, "top_over_the_lowest_form_eV": {"r²SCAN": 1.57}}], "lowest_route_in_any_direction": {"hops_in_a_repeat": 5, "repeat_A": 2.74, "highest_hop": 2, "migration_barrier_eV": {"r²SCAN": 1.57, "PBEsol": 1.42, "RPBE": 1.38}}}, {"defect": "As as an interstitial, or on a site beside an interstitial Mo atom", "not_calculated": "The learned potential put this defect's forms, and any routes that it found, over 1 eV above another's."}], "at_the_interface": [{"defect": "As on a site", "searched": {"PET-MAD": {"starts": 44, "forms": 28}, "r²SCAN": {"forms": 8}}, "forms": [{"form": "A", "As": {"height_A": -1.15, "neighbours_A": {"Ti": [2.67, 2.98, 3.05], "Mo": [2.68, 2.69, 2.69, 2.71, 2.82, 2.85, 3.1, 3.13, 3.16, 3.34]}, "next_atom_beyond_those_A": 3.51, "Voronoi_volume_A3": 16.2, "from_the_nearest_Mo_site_A": 0.11, "Bader_charge_e": -1.06}, "over_the_lowest_form_eV": {"r²SCAN": 0.0}}, {"form": "B", "As": {"height_A": -1.06, "neighbours_A": {"Ti": [2.68, 2.87, 2.9], "Mo": [2.69, 2.72, 2.74, 2.77, 2.84, 2.9, 3.02, 3.2, 3.22, 3.25]}, "next_atom_beyond_those_A": 3.73, "Voronoi_volume_A3": 16.3, "from_the_nearest_Mo_site_A": 0.16, "Bader_charge_e": -1.12}, "over_the_lowest_form_eV": {"r²SCAN": 0.01}}, {"form": "C", "As": {"height_A": -1.06, "neighbours_A": {"Ti": [2.68, 2.8, 2.97], "Mo": [2.7, 2.72, 2.72, 2.78, 2.84, 2.92, 3.03, 3.21, 3.23, 3.29]}, "next_atom_beyond_those_A": 3.67, "Voronoi_volume_A3": 16.4, "from_the_nearest_Mo_site_A": 0.18, "Bader_charge_e": -1.12}, "over_the_lowest_form_eV": {"r²SCAN": 0.03}}], "lowest_form_over_the_lowest_state_of_As_here_eV": {"r²SCAN": 0.0, "PBEsol": 0.0, "RPBE": 0.0}}, {"defect": "As in place of Mo, with one Mo vacancy", "searched": {"PET-MAD": {"starts": 312, "forms": 263, "paths": 508}, "r²SCAN": {"forms": 24, "paths": 15, "further_tops_looked_at": 22}}, "forms": [{"form": "A", "As": {"height_A": -0.96, "neighbours_A": {"Mo": [2.66, 2.66, 2.77, 2.9, 2.94], "Ti": [2.67, 2.69, 2.89]}, "next_atom_beyond_those_A": 3.42, "Voronoi_volume_A3": 19.3, "from_the_nearest_Mo_site_A": 1.07, "Bader_charge_e": -1.11}, "emptiest_Mo_site_before_it_was_emptied": {"height_A": -1.2, "neighbours_A": {"Mo": [2.66, 2.69, 2.71, 2.71, 2.73, 2.75, 3.13, 3.14, 3.15, 3.22], "Ti": [2.72, 3.0, 3.15]}, "next_atom_beyond_those_A": 3.6, "Voronoi_volume_A3": 16.1}, "nearest_atom_to_that_site_now_A": 1.72, "As_to_that_A": 1.72, "over_the_lowest_form_eV": {"r²SCAN": 0.0}}, {"form": "B", "As": {"height_A": -1.09, "neighbours_A": {"Mo": [2.68, 2.71, 2.74, 2.78, 2.91, 3.03, 3.13, 3.23], "Ti": [2.69, 2.75, 3.1]}, "next_atom_beyond_those_A": 3.37, "Voronoi_volume_A3": 17.7, "from_the_nearest_Mo_site_A": 0.21, "Bader_charge_e": -1.13}, "emptiest_Mo_site_before_it_was_emptied": {"height_A": -1.21, "neighbours_A": {"Mo": [2.68, 2.68, 2.69, 2.71, 2.74, 2.75, 3.12, 3.14, 3.19, 3.22], "Ti": [2.73, 3.05, 3.12]}, "next_atom_beyond_those_A": 3.61, "Voronoi_volume_A3": 16.2}, "nearest_atom_to_that_site_now_A": 2.63, "As_to_that_A": 2.84, "over_the_lowest_form_eV": {"r²SCAN": 0.07}}, {"form": "C", "As": {"height_A": -1.08, "neighbours_A": {"Ti": [2.67, 2.79, 2.99], "Mo": [2.68, 2.68, 2.74, 2.77, 2.92, 3.0, 3.17, 3.21]}, "next_atom_beyond_those_A": 3.4, "Voronoi_volume_A3": 17.6, "from_the_nearest_Mo_site_A": 0.19, "Bader_charge_e": -1.14}, "emptiest_Mo_site_before_it_was_emptied": {"height_A": -1.19, "neighbours_A": {"Mo": [2.68, 2.7, 2.72, 2.73, 2.74, 2.76, 3.12, 3.15, 3.2, 3.22], "Ti": [2.74, 2.94, 3.27]}, "next_atom_beyond_those_A": 3.61, "Voronoi_volume_A3": 16.4}, "nearest_atom_to_that_site_now_A": 2.57, "As_to_that_A": 2.87, "over_the_lowest_form_eV": {"r²SCAN": 0.08}}, {"form": "D", "As": {"height_A": -1.15, "neighbours_A": {"Ti": [2.65, 2.93, 3.1], "Mo": [2.67, 2.69, 2.72, 2.73, 2.84, 3.05, 3.14, 3.14, 3.32]}, "next_atom_beyond_those_A": 3.48, "Voronoi_volume_A3": 17.7, "from_the_nearest_Mo_site_A": 0.09, "Bader_charge_e": -1.07}, "emptiest_Mo_site_before_it_was_emptied": {"height_A": -1.17, "neighbours_A": {"Mo": [2.7, 2.72, 2.73, 2.73, 2.76, 2.77, 3.13, 3.16, 3.19, 3.22], "Ti": [2.78, 2.85]}, "next_atom_beyond_those_A": 3.43, "Voronoi_volume_A3": 16.5}, "nearest_atom_to_that_site_now_A": 2.68, "As_to_that_A": 2.79, "over_the_lowest_form_eV": {"r²SCAN": 0.28}}, {"form": "E", "As": {"height_A": -1.05, "neighbours_A": {"Mo": [2.71, 2.73, 2.75, 2.76, 2.79, 2.92, 3.02, 3.1, 3.32], "Ti": [2.71, 2.75, 3.04]}, "next_atom_beyond_those_A": 3.6, "Voronoi_volume_A3": 16.6, "from_the_nearest_Mo_site_A": 0.26, "Bader_charge_e": -1.18}, "emptiest_Mo_site_before_it_was_emptied": {"height_A": -1.19, "neighbours_A": {"Mo": [2.68, 2.7, 2.72, 2.73, 2.74, 2.76, 3.12, 3.15, 3.2, 3.22], "Ti": [2.74, 2.94, 3.27]}, "next_atom_beyond_those_A": 3.61, "Voronoi_volume_A3": 16.4}, "nearest_atom_to_that_site_now_A": 2.46, "As_to_that_A": 3.41, "over_the_lowest_form_eV": {"r²SCAN": 0.54}}, {"form": "F", "As": {"height_A": -1.18, "neighbours_A": {"Mo": [2.66, 2.67, 2.68, 2.72, 2.74, 2.8, 3.07, 3.07], "Ti": [2.69, 3.0, 3.05]}, "next_atom_beyond_those_A": 3.37, "Voronoi_volume_A3": 16.2, "from_the_nearest_Mo_site_A": 0.09, "Bader_charge_e": -1.13}, "emptiest_Mo_site_before_it_was_emptied": {"height_A": -3.43, "neighbours_A": {"Mo": [2.71, 2.71, 2.72, 2.72, 2.72, 2.73, 2.74, 2.77, 3.13, 3.13, 3.13, 3.14, 3.16, 3.16]}, "next_atom_beyond_those_A": 4.44, "Voronoi_volume_A3": 15.6}, "nearest_atom_to_that_site_now_A": 2.65, "As_to_that_A": 3.2, "over_the_lowest_form_eV": {"r²SCAN": 0.57}}, {"form": "G", "As": {"height_A": -1.13, "neighbours_A": {"Ti": [2.67, 2.96, 3.05], "Mo": [2.68, 2.7, 2.7, 2.71, 2.75, 2.85, 3.08, 3.08, 3.22]}, "next_atom_beyond_those_A": 3.5, "Voronoi_volume_A3": 16.3, "from_the_nearest_Mo_site_A": 0.3, "Bader_charge_e": -1.13}, "emptiest_Mo_site_before_it_was_emptied": {"height_A": -1.17, "neighbours_A": {"Mo": [2.71, 2.72, 2.72, 2.74, 2.75, 2.78], "Ti": [2.79, 2.84]}, "next_atom_beyond_those_A": 3.14, "Voronoi_volume_A3": 16.5}, "nearest_atom_to_that_site_now_A": 2.43, "As_to_that_A": 3.44, "over_the_lowest_form_eV": {"r²SCAN": 0.63}}], "lowest_form_over_the_lowest_state_of_As_here_eV": {"r²SCAN": 2.22, "PBEsol": 2.25, "RPBE": 1.98}, "main_hops": [{"hop": 1, "between_forms": ["one that isn't listed", "one that isn't listed"], "atoms_that_move_A": [["Mo", 2.74]], "Mo_at_the_top": {"height_A": -2.46, "neighbours_A": {"Mo": [2.63, 2.64, 2.68, 2.7, 2.8], "As": [2.65]}, "next_atom_beyond_those_A": 3.17, "Voronoi_volume_A3": 19.2, "Bader_charge_e": 0.19}, "top_over_the_lowest_form_eV": {"r²SCAN": 1.47}}, {"hop": 2, "between_forms": ["one that isn't listed", "one that isn't listed"], "atoms_that_move_A": [["Mo", 2.69]], "Mo_at_the_top": {"height_A": -2.48, "neighbours_A": {"As": [2.64], "Mo": [2.64, 2.66, 2.67, 2.76, 2.77]}, "next_atom_beyond_those_A": 3.16, "Voronoi_volume_A3": 19.0, "Bader_charge_e": 0.17}, "top_over_the_lowest_form_eV": {"r²SCAN": 1.48}}, {"hop": 3, "between_forms": ["E", "G"], "atoms_that_move_A": [["As", 3.65]], "As_at_the_top": {"height_A": -0.76, "neighbours_A": {"Mo": [2.43, 2.44, 2.6], "Ti": [2.51, 2.53]}, "next_atom_beyond_those_A": 3.16, "Voronoi_volume_A3": 19.3, "Bader_charge_e": -1.13}, "top_over_its_two_ends_eV": {"r²SCAN": [0.96, 0.87]}, "top_over_the_lowest_form_eV": {"r²SCAN": 1.5}}, {"hop": 4, "between_forms": ["D", "F"], "atoms_that_move_A": [["Mo", 2.7]], "Mo_at_the_top": {"height_A": -2.54, "neighbours_A": {"Mo": [2.65, 2.66, 2.66, 2.71, 2.81], "As": [2.74]}, "next_atom_beyond_those_A": 3.15, "Voronoi_volume_A3": 19.4, "Bader_charge_e": 0.19}, "top_over_its_two_ends_eV": {"r²SCAN": [1.27, 0.98]}, "top_over_the_lowest_form_eV": {"r²SCAN": 1.55}}], "lowest_route_along_[-111]": {"hops_in_a_repeat": 15, "repeat_A": {"[-111]": 7.28, "[1-12]": 2.57}, "highest_hop": 4, "migration_barrier_eV": {"r²SCAN": 1.55, "PBEsol": 1.46, "RPBE": 1.42}}, "lowest_route_along_[1-12]": {"hops_in_a_repeat": 15, "repeat_A": {"[-111]": 7.28, "[1-12]": 2.57}, "highest_hop": 4, "migration_barrier_eV": {"r²SCAN": 1.55, "PBEsol": 1.46, "RPBE": 1.42}}}, {"defect": "As as an interstitial, or on a site beside an interstitial Mo atom", "searched": {"PET-MAD": {"starts": 332, "forms": 76, "paths": 515}, "r²SCAN": {"forms": 14, "paths": 16, "further_tops_looked_at": 14}}, "forms": [{"form": "A", "As": {"height_A": -0.41, "neighbours_A": {"Mo": [2.31, 2.33, 2.46, 2.5, 2.99], "Ti": [2.36, 2.38, 2.98, 3.0], "N": [2.97]}, "next_atom_beyond_those_A": 3.58, "Voronoi_volume_A3": 12.7, "from_the_nearest_Mo_site_A": 1.76, "Bader_charge_e": -1.34}, "over_the_lowest_form_eV": {"r²SCAN": 0.0}}, {"form": "B", "As": {"height_A": -0.41, "neighbours_A": {"Mo": [2.3, 2.34, 2.47, 2.49], "Ti": [2.36, 2.38]}, "next_atom_beyond_those_A": 2.94, "Voronoi_volume_A3": 12.7, "from_the_nearest_Mo_site_A": 1.61, "Bader_charge_e": -1.34}, "over_the_lowest_form_eV": {"r²SCAN": 0.04}}, {"form": "C", "As": {"height_A": -0.41, "neighbours_A": {"Mo": [2.32, 2.32, 2.45, 2.5], "Ti": [2.34, 2.4]}, "next_atom_beyond_those_A": 2.93, "Voronoi_volume_A3": 12.7, "from_the_nearest_Mo_site_A": 1.67, "Bader_charge_e": -1.33}, "over_the_lowest_form_eV": {"r²SCAN": 0.07}}, {"form": "D", "As": {"height_A": -0.44, "neighbours_A": {"Ti": [2.3, 2.52], "Mo": [2.3, 2.35, 2.41, 2.54]}, "next_atom_beyond_those_A": 2.89, "Voronoi_volume_A3": 12.9, "from_the_nearest_Mo_site_A": 1.35, "Bader_charge_e": -1.28}, "host_atoms_well_off_their_sites": 1, "over_the_lowest_form_eV": {"r²SCAN": 1.72}}, {"form": "E", "As": {"height_A": -0.98, "neighbours_A": {"Mo": [2.33, 2.38, 2.48, 2.78], "Ti": [2.72, 2.8, 2.82]}, "next_atom_beyond_those_A": 2.94, "Voronoi_volume_A3": 14.8, "from_the_nearest_Mo_site_A": 0.69, "Bader_charge_e": -1.06}, "Mo_atom_farthest_off_a_site": {"height_A": -0.97, "neighbours_A": {"Mo": [2.31, 2.35, 2.6, 2.73], "As": [2.33], "Ti": [2.62, 2.75]}, "next_atom_beyond_those_A": 3.21, "Voronoi_volume_A3": 14.2, "from_the_nearest_Mo_site_A": 1.4}, "As_to_that_A": 2.33, "host_atoms_well_off_their_sites": 2, "over_the_lowest_form_eV": {"r²SCAN": 1.94}}], "lowest_form_over_the_lowest_state_of_As_here_eV": {"r²SCAN": 2.42, "PBEsol": 2.5, "RPBE": 2.3}, "main_hops": [{"hop": 1, "between_forms": ["one that isn't listed", "one that isn't listed"], "atoms_that_move_A": [["Mo", 1.99], ["As", 1.81], ["Mo", 1.01]], "As_at_the_top": {"height_A": -0.78, "neighbours_A": {"Mo": [2.35, 2.38, 2.71, 2.75, 2.77, 2.85], "Ti": [2.58, 2.61, 2.75]}, "next_atom_beyond_those_A": 3.19, "Voronoi_volume_A3": 14.4, "Bader_charge_e": -1.18}, "top_over_the_lowest_form_eV": {"r²SCAN": 2.09}}, {"hop": 2, "between_forms": ["D", "E"], "atoms_that_move_A": [["Mo", 2.15], ["As", 1.03]], "As_at_the_top": {"height_A": -0.75, "neighbours_A": {"Mo": [2.32, 2.36, 2.69, 2.71, 2.81, 2.89], "Ti": [2.5, 2.65, 2.75]}, "next_atom_beyond_those_A": 3.16, "Voronoi_volume_A3": 14.2, "Bader_charge_e": -1.18}, "top_over_its_two_ends_eV": {"r²SCAN": [0.48, 0.25]}, "top_over_the_lowest_form_eV": {"r²SCAN": 2.19}}], "lowest_route_along_[-111]": {"hops_in_a_repeat": 8, "repeat_A": {"[-111]": 7.28, "[1-12]": 2.57}, "highest_hop": 2, "migration_barrier_eV": {"r²SCAN": 2.19, "PBEsol": 2.13, "RPBE": 2.07}}, "lowest_route_along_[1-12]": {"hops_in_a_repeat": 8, "repeat_A": {"[-111]": 7.28, "[1-12]": 2.57}, "highest_hop": 2, "migration_barrier_eV": {"r²SCAN": 2.19, "PBEsol": 2.13, "RPBE": 2.07}}}], "result": {"in the perfect crystal": {"carried_in_r²SCAN_by": "As in place of Mo, with one Mo vacancy", "activation_energy_eV": {"r²SCAN": 4.08, "PBEsol": 3.93, "RPBE": 3.66}}, "along [-111]": {"carried_in_r²SCAN_by": "As in place of Mo, with one Mo vacancy", "activation_energy_eV": {"r²SCAN": 3.77, "PBEsol": 3.71, "RPBE": 3.4}}, "along [1-12]": {"carried_in_r²SCAN_by": "As in place of Mo, with one Mo vacancy", "activation_energy_eV": {"r²SCAN": 3.77, "PBEsol": 3.71, "RPBE": 3.4}}, "segregation_energy_eV_negative_if_bound": {"r²SCAN": -0.92, "PBEsol": -0.84, "RPBE": -0.83}, "easiest_top_over_the_lowest_state_in_the_perfect_crystal_eV": {"r²SCAN": 2.85, "PBEsol": 2.87, "RPBE": 2.57}, "easiest_direction_less_the_perfect_crystal_eV": {"r²SCAN": -0.31, "PBEsol": -0.23, "RPBE": -0.25}, "agreement": "The methods agree on the sign. In r²SCAN, PBEsol and RPBE the activation energy is lower along the interface. They span 0.08 eV, or 26% of the largest.", "with_the_segregation_energy_counted": {"about": "That difference plus the segregation energy is the change in the activation energy of the flux of As, while it's dilute and in equilibrium with the perfect crystal. A strongly bound one soon fills its sites, and then gains less.", "easiest_direction_less_the_perfect_crystal_eV": {"r²SCAN": -1.23, "PBEsol": -1.06, "RPBE": -1.09}, "agreement": "The methods agree on the sign. In r²SCAN, PBEsol and RPBE that flux has a lower activation energy along the interface. They span 0.17 eV, or 14% of the largest."}, "log10_rates": {"about": "The common logarithm of (kT/h) exp(−E/kT), per second, with that activation energy as E. The prefactor is assumed, and entropies and correlation are left out, so it may be off by a few powers of ten.", "at_100_C": {"easiest direction": {"r²SCAN": -38.0, "PBEsol": -37.2, "RPBE": -33.0, "spread": 5.0}, "perfect crystal": {"r²SCAN": -42.2, "PBEsol": -40.2, "RPBE": -36.5, "spread": 5.7}}, "at_400_C": {"easiest direction": {"r²SCAN": -15.1, "PBEsol": -14.6, "RPBE": -12.3, "spread": 2.8}, "perfect crystal": {"r²SCAN": -17.4, "PBEsol": -16.3, "RPBE": -14.3, "spread": 3.1}}}}, "structures": {"of": "As in place of Mo, with one Mo vacancy, at the interface, relaxed in r²SCAN", "cell_A": [[7.2762, 2.5725, 0.0], [-1.819, 12.8626, 0.0], [1.4082, 1.3979, 23.1221]], "interface_at_z_A": 11.56, "symbols": "N N N N N N N N N N N N N Ti Ti Ti Ti Ti Ti Ti Ti Ti Ti Ti Ti Ti Mo Mo Mo Mo Mo Mo Mo Mo Mo Mo Mo Mo Mo Mo Ti Ti Ti Ti Ti Ti Ti Ti Ti Ti Ti Ti Ti N N N N N N N N N N N N N Ti Ti Ti Ti Ti Ti Ti Ti Ti Ti Ti Ti Ti N N N N N N N N N N N N N Ti Ti Ti Ti Ti Ti Ti Ti Ti Ti Ti Ti Ti Mo Mo Mo Mo Mo Mo Mo Mo Mo Mo Mo Mo Mo Mo Mo Mo Mo Mo Mo Mo Mo Mo Mo Mo Mo Mo Mo Mo Mo Mo Mo Mo Mo Mo Mo Mo Mo Mo Mo Mo Mo Mo Mo Mo Mo Mo Mo Mo Mo Mo Mo Mo Mo Mo Mo Mo Mo Mo Mo Mo Mo Mo Mo Mo Mo Mo Mo Mo As", "lowest_form_A": [[0.02, 13.75, 18.85], [1.5, 11.16, 18.86], [6.19, 3.46, 18.85], [5.85, 13.73, 18.86], [7.36, 11.15, 18.87], [1.68, 6.02, 18.86], [2.94, 13.74, 18.85], [4.42, 11.15, 18.86], [5.99, 8.58, 18.86], [7.6, 6.03, 18.85], [3.03, 8.58, 18.87], [4.64, 6.02, 18.85], [3.26, 3.46, 18.85], [1.85, 2.61, 20.04], [1.47, 12.88, 20.05], [6.18, 5.19, 20.03], [5.85, 15.46, 20.05], [-0.0, 10.3, 20.05], [1.55, 7.74, 20.03], [4.77, 2.6, 20.05], [4.37, 12.88, 20.05], [5.86, 10.31, 20.04], [7.5, 7.76, 20.02], [2.92, 10.3, 20.05], [4.52, 7.74, 20.02], [3.21, 5.19, 20.02], [-0.44, 14.19, 22.39], [3.23, 3.9, 22.43], [2.43, 6.52, 22.39], [1.53, 9.12, 22.4], [0.56, 11.66, 22.37], [5.93, 3.9, 22.41], [5.13, 6.5, 22.4], [4.26, 9.12, 22.4], [3.32, 11.68, 22.38], [2.31, 14.2, 22.38], [7.82, 6.48, 22.42], [6.98, 9.1, 22.39], [6.07, 11.69, 22.39], [5.07, 14.22, 22.37], [4.42, 12.91, 12.74], [6.01, 10.32, 12.74], [1.46, 12.9, 12.75], [3.04, 10.3, 12.73], [4.66, 7.75, 12.72], [6.17, 5.18, 12.73], [0.06, 10.32, 12.66], [1.7, 7.74, 12.75], [3.27, 5.17, 12.73], [4.71, 2.59, 12.72], [0.34, 5.18, 12.73], [1.8, 2.59, 12.72], [5.77, 15.48, 12.73], [2.97, 12.04, 13.88], [4.55, 9.48, 13.9], [0.02, 12.03, 13.87], [1.58, 9.48, 13.89], [3.18, 6.91, 13.91], [4.7, 4.32, 13.92], [5.92, 12.04, 13.91], [0.23, 6.9, 13.91], [1.77, 4.32, 13.92], [3.26, 1.74, 13.93], [6.12, 6.91, 13.91], [7.61, 4.32, 13.93], [4.37, 14.6, 13.94], [2.92, 13.74, 15.12], [4.47, 11.18, 15.12], [-0.01, 13.75, 15.12], [1.52, 11.18, 15.1], [3.09, 8.61, 15.13], [4.64, 6.05, 15.12], [5.88, 13.75, 15.11], [0.15, 8.62, 15.12], [1.7, 6.05, 15.13], [3.22, 3.46, 15.13], [6.04, 8.62, 15.12], [7.57, 6.04, 15.13], [6.15, 3.46, 15.13], [1.48, 12.88, 16.39], [3.02, 10.32, 16.38], [5.83, 15.46, 16.39], [0.08, 10.32, 16.38], [1.63, 7.75, 16.38], [3.2, 5.17, 16.38], [4.42, 12.89, 16.39], [5.96, 10.32, 16.38], [7.53, 7.75, 16.38], [1.79, 2.6, 16.38], [4.58, 7.75, 16.38], [6.14, 5.17, 16.38], [4.72, 2.6, 16.39], [1.47, 14.6, 17.65], [2.98, 12.02, 17.65], [7.63, 4.31, 17.65], [0.05, 12.02, 17.65], [1.56, 9.44, 17.64], [3.12, 6.88, 17.64], [4.4, 14.6, 17.65], [5.91, 12.01, 17.64], [7.45, 9.44, 17.64], [1.75, 4.31, 17.65], [4.5, 9.44, 17.64], [6.08, 6.88, 17.64], [4.69, 4.32, 17.65], [4.59, 14.1, 1.48], [0.95, 1.23, 1.5], [0.05, 3.81, 1.53], [6.44, 8.96, 1.5], [5.51, 11.54, 1.47], [1.86, 14.1, 1.49], [2.77, 3.81, 1.53], [1.89, 6.38, 1.52], [0.97, 8.96, 1.48], [0.04, 11.53, 1.47], [5.49, 3.81, 1.51], [4.61, 6.38, 1.53], [3.7, 8.96, 1.49], [2.78, 11.54, 1.47], [3.68, 12.81, 3.72], [5.5, 15.38, 3.72], [6.42, 5.09, 3.74], [5.5, 7.66, 3.73], [4.59, 10.24, 3.71], [0.95, 12.81, 3.72], [1.87, 2.51, 3.74], [0.96, 5.09, 3.74], [0.04, 7.67, 3.72], [-0.86, 10.24, 3.72], [4.6, 2.52, 3.73], [3.69, 5.09, 3.74], [2.77, 7.67, 3.73], [1.86, 10.24, 3.72], [2.77, 11.52, 5.94], [4.58, 14.08, 5.98], [5.5, 3.78, 5.99], [4.58, 6.37, 5.97], [3.67, 8.95, 5.96], [0.04, 11.52, 5.96], [0.96, 1.21, 5.99], [0.04, 3.8, 5.97], [6.4, 8.95, 5.96], [5.5, 11.53, 5.95], [1.86, 14.08, 5.98], [2.77, 3.79, 5.98], [1.85, 6.37, 5.97], [0.95, 8.95, 5.94], [1.82, 10.23, 8.17], [3.7, 12.82, 8.17], [4.61, 2.52, 8.21], [3.66, 5.08, 8.21], [2.73, 7.65, 8.19], [-0.87, 10.22, 8.17], [5.55, 15.37, 8.22], [6.41, 5.08, 8.21], [5.46, 7.65, 8.19], [4.55, 10.24, 8.15], [1.01, 12.79, 8.23], [1.87, 2.5, 8.22], [0.93, 5.07, 8.2], [0.0, 7.66, 8.16], [0.76, 8.89, 10.4], [1.96, 14.08, 10.4], [2.77, 3.78, 10.42], [1.76, 6.34, 10.39], [5.42, 11.55, 10.35], [4.73, 14.15, 10.38], [5.52, 3.8, 10.42], [4.51, 6.34, 10.39], [3.58, 8.99, 10.38], [1.01, 1.23, 10.4], [7.27, 6.35, 10.4], [6.29, 8.91, 10.38], [1.81, 11.32, 10.6]], "top_of_the_easiest_route_A": [[0.02, 13.75, 18.85], [1.5, 11.16, 18.86], [6.19, 3.46, 18.85], [5.85, 13.73, 18.86], [7.36, 11.15, 18.87], [1.68, 6.02, 18.86], [2.94, 13.74, 18.85], [4.42, 11.15, 18.86], [5.99, 8.58, 18.86], [7.6, 6.03, 18.85], [3.03, 8.58, 18.87], [4.64, 6.02, 18.85], [3.26, 3.46, 18.85], [1.85, 2.61, 20.04], [1.47, 12.88, 20.05], [6.18, 5.19, 20.03], [5.85, 15.46, 20.05], [-0.0, 10.3, 20.05], [1.55, 7.74, 20.03], [4.77, 2.6, 20.05], [4.37, 12.88, 20.05], [5.86, 10.31, 20.04], [7.5, 7.76, 20.02], [2.92, 10.3, 20.05], [4.52, 7.74, 20.02], [3.21, 5.19, 20.02], [-0.44, 14.19, 22.39], [3.23, 3.9, 22.43], [2.43, 6.52, 22.39], [1.53, 9.12, 22.4], [0.56, 11.66, 22.37], [5.93, 3.9, 22.41], [5.13, 6.5, 22.4], [4.26, 9.12, 22.4], [3.32, 11.68, 22.38], [2.31, 14.2, 22.38], [7.82, 6.48, 22.42], [6.98, 9.1, 22.39], [6.07, 11.69, 22.39], [5.07, 14.22, 22.37], [4.36, 12.9, 12.74], [5.94, 10.32, 12.75], [1.45, 12.9, 12.75], [3.04, 10.33, 12.81], [4.64, 7.75, 12.73], [6.18, 5.18, 12.72], [0.01, 10.31, 12.68], [1.65, 7.75, 12.67], [3.26, 5.19, 12.71], [4.71, 2.61, 12.73], [0.33, 5.19, 12.72], [1.81, 2.6, 12.72], [5.78, 15.47, 12.72], [2.95, 12.04, 13.96], [4.52, 9.47, 13.94], [0.0, 12.02, 13.89], [1.55, 9.48, 13.86], [3.14, 6.92, 13.88], [4.68, 4.34, 13.91], [5.89, 12.04, 13.92], [0.2, 6.92, 13.89], [1.76, 4.34, 13.9], [3.26, 1.75, 13.93], [6.1, 6.91, 13.9], [7.61, 4.32, 13.92], [4.36, 14.61, 13.94], [2.91, 13.75, 15.14], [4.46, 11.18, 15.15], [-0.02, 13.75, 15.12], [1.49, 11.17, 15.11], [3.06, 8.61, 15.11], [4.62, 6.05, 15.12], [5.85, 13.75, 15.12], [0.13, 8.62, 15.1], [1.69, 6.05, 15.11], [3.21, 3.47, 15.12], [6.02, 8.62, 15.13], [7.56, 6.05, 15.12], [6.14, 3.47, 15.13], [1.47, 12.89, 16.39], [3.0, 10.32, 16.39], [5.82, 15.46, 16.39], [0.06, 10.31, 16.39], [1.62, 7.74, 16.38], [3.19, 5.18, 16.37], [4.41, 12.89, 16.4], [5.95, 10.32, 16.39], [7.52, 7.75, 16.38], [1.79, 2.6, 16.38], [4.57, 7.75, 16.38], [6.13, 5.18, 16.38], [4.72, 2.6, 16.39], [1.47, 14.61, 17.66], [2.97, 12.02, 17.65], [7.63, 4.32, 17.65], [0.05, 12.02, 17.65], [1.56, 9.44, 17.64], [3.12, 6.88, 17.63], [4.4, 14.6, 17.66], [5.9, 12.02, 17.64], [7.44, 9.44, 17.64], [1.74, 4.32, 17.64], [4.5, 9.44, 17.65], [6.07, 6.88, 17.64], [4.69, 4.32, 17.65], [4.61, 14.1, 1.48], [0.97, 1.24, 1.5], [0.07, 3.82, 1.53], [6.45, 8.96, 1.5], [5.53, 11.54, 1.48], [1.88, 14.1, 1.5], [2.79, 3.82, 1.52], [1.9, 6.39, 1.52], [0.99, 8.97, 1.48], [0.06, 11.54, 1.48], [5.51, 3.81, 1.51], [4.62, 6.39, 1.52], [3.72, 8.97, 1.49], [2.79, 11.54, 1.48], [3.71, 12.81, 3.73], [5.54, 15.38, 3.73], [6.45, 5.09, 3.73], [5.52, 7.68, 3.74], [4.62, 10.24, 3.72], [0.98, 12.81, 3.72], [1.9, 2.51, 3.74], [0.98, 5.1, 3.73], [0.07, 7.68, 3.73], [-0.84, 10.24, 3.72], [4.62, 2.52, 3.73], [3.72, 5.09, 3.73], [2.8, 7.68, 3.73], [1.9, 10.24, 3.72], [2.8, 11.51, 5.99], [4.62, 14.09, 5.95], [5.55, 3.8, 5.98], [4.64, 6.38, 5.95], [3.7, 8.98, 5.99], [0.12, 11.52, 5.98], [1.0, 1.23, 5.96], [0.09, 3.8, 5.96], [6.45, 8.96, 5.95], [5.53, 11.52, 5.96], [1.91, 14.09, 5.98], [2.82, 3.8, 5.97], [1.91, 6.37, 5.94], [0.99, 8.97, 5.97], [1.64, 9.82, 9.02], [3.75, 12.78, 8.2], [4.65, 2.52, 8.21], [3.73, 5.08, 8.18], [2.83, 7.63, 8.12], [-0.84, 10.26, 8.12], [5.56, 15.38, 8.19], [6.46, 5.09, 8.19], [5.53, 7.66, 8.16], [4.65, 10.26, 8.18], [1.03, 12.8, 8.2], [1.92, 2.51, 8.2], [0.99, 5.09, 8.18], [0.1, 7.64, 8.12], [3.03, 11.64, 10.46], [2.0, 14.12, 10.42], [2.79, 3.82, 10.4], [1.84, 6.42, 10.33], [5.9, 11.62, 10.35], [4.79, 14.14, 10.39], [5.56, 3.8, 10.41], [4.58, 6.37, 10.37], [3.78, 9.05, 10.38], [1.03, 1.29, 10.4], [7.32, 6.38, 10.39], [6.44, 8.95, 10.38], [0.25, 11.7, 10.46]]}, "run_times": ["search for forms and paths on the learned potential PET-MAD, 30 runs (127 to 176 atoms): 1 to 2,952 s each on 8 vCPUs (AMD EPYC 9755).", "search for forms and paths on the learned potential PET-MAD, 2 runs (174 to 176 atoms): 3,963 to 7,825 s each on 16 vCPUs (AMD EPYC 9755).", "force constants on the learned potential PET-MAD, from which DFT's optimiser starts, 26 runs (174 to 176 atoms): 43 to 416 s each on 8 vCPUs (AMD EPYC 9755).", "r²SCAN relaxations of forms, paths and saddles in the DFT code, 33 runs (174 to 176 atoms): 13 to 320 s each on one H100.", "r²SCAN single point, with a search for lower electronic states, in the DFT code, 26 runs (127 to 176 atoms): 36 to 69 s each on one H100.", "PBEsol stresses of the perfect crystal, for its lattice, in the DFT code (1 atoms): 5 s on 16 vCPUs (AMD EPYC).", "PBEsol single point, with a search for lower electronic states, in the DFT code, 11 runs (127 to 176 atoms): 27 to 33 s each on one H100.", "RPBE stresses of the perfect crystal, for its lattice, in the DFT code (1 atoms): 4 s on 16 vCPUs (AMD EPYC).", "RPBE single point, with a search for lower electronic states, in the DFT code, 11 runs (127 to 176 atoms): 20 to 38 s each on one H100.", "r²SCAN single point, with a search for lower electronic states, in the DFT code (175 atoms): 56 s on one H200.", "PBEsol single point, with a search for lower electronic states, in the DFT code (175 atoms): 27 s on one H200.", "RPBE single point, with a search for lower electronic states, in the DFT code (175 atoms): 27 s on one H200.", "r²SCAN relaxations of forms, paths and saddles in the DFT code, 5 runs (127 to 128 atoms): 578 to 1,567 s each on 8 vCPUs (AMD EPYC 9755).", "r²SCAN single point, with a search for lower electronic states, in the DFT code (128 atoms): 387 s on 16 vCPUs (AMD EPYC).", "PBEsol single point, with a search for lower electronic states, in the DFT code (128 atoms): 217 s on 16 vCPUs (AMD EPYC).", "RPBE single point, with a search for lower electronic states, in the DFT code (128 atoms): 160 s on 16 vCPUs (AMD EPYC)."]}